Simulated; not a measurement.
{"formula": "V3Au", "space_group": "Cmmm", "property": "altermagnetism and spin splitting", "method": {"name": "r²SCAN", "program": "dft", "known_error": "Its classing of a given order agreed with a second analysis for all 137 antiferromagnets in our tests, so it is as sure as the calculated order and structure."}, "notes": ["The values leave out spin–orbit coupling.", "The remaining notes are on the crystal's structure and ground state.", "r²SCAN can give a metal moments that are too large, or that the real one lacks, and can choose the wrong order."], "caution": "The crystal's structure or ground state is in some doubt; see the notes after the results.", "values": {"is_altermagnet": false, "largest_spin_moment_within_a_sphere_μB": 1.12}, "structure": {"cell": {"a": 3.197, "b": 4.293, "c": 8.499}, "sites": [["V", "2a", 0, 0, 0], ["V", "4l", 0, 0.5, 0.234], ["Au", "2d", 0, 0, 0.5]], "relaxed_in": "r²SCAN", "starting_structure": "a guess, made by putting other elements into another crystal's structure, and relaxing or resizing it with learned potentials"}, "ground_state": {"method": "r²SCAN", "program": "dft", "energy_above_hull_meV_per_atom": 108, "magnetic_order": "antiferromagnetic"}, "notes_on_the_results": {"notes": ["In the calculated order, spins are opposed in half of the V2–V2 pairs at 2.68 Å and in all at 3.20 Å. An element's sites are numbered as they come in the structure. The real crystal's pattern can be another.", "It isn't an altermagnet, since a translation takes one spin's atoms to the other's, which makes the two spins' bands the same at every k-point. None of the orders that were searched is one.", "The remaining notes are on the crystal's structure and ground state.", "The crystal lies 108 meV per atom above another structure of this formula, one from the Materials Project in space group Pm-3n.", "In its magnetic order, a distortion strains the crystal by up to 0.5%, which is averaged out in the structure that is given."]}}